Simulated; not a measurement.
{"formula": "C16H14F3NO3", "space_group": "P-1", "property": "Bader charges", "method": {"name": "r²SCAN+rVV10, with Bader's analysis of the density", "program": "our DFT code", "known_error": "In our tests on over 100 crystals, our DFT code's and VASP's mean charges of an element differed by 0.01 e in the median, and by about 0.3 e at most, in perchlorates, where our DFT code's match a calculation with all the electrons."}, "notes": ["Sites are numbered by element in the order of the structure's list, and are given only where an element's atoms differ by 0.05 e or more.", "A Bader charge is not an oxidation state: in a salt it's usually smaller, and in an alloy it also counts how the atoms share the space.", "Our own script averages the atoms' charges, and gives any maximum of the density on a bond between two like atoms of a non-metal or metalloid to those atoms.", "The remaining notes are on the crystal's structure and ground state.", "In a crystal of molecules, the gap in r²SCAN+rVV10 was typically 35 to 45% narrower than by G₀W₀ in our tests."], "values": {"mean_charges_e": {"C": 0.3, "H": 0.06, "O": -1.03, "N": -0.54, "F": -0.67}, "charges_of_unlike_sites_e": {"C1": -0.01, "C2": 0.3, "C3": 0.4, "C4": 0.0, "C5": -0.01, "C6": 0.33, "C7": -0.01, "C8": 0.37, "C9": 0.0, "C10": 0.43, "C11": 0.42, "C12": 0.01, "C13": 2.54, "C14": 0.01, "C15": -0.02, "C16": 0.0, "H1": 0.08, "H2": 0.09, "H3": 0.06, "H4": 0.08, "H5": 0.08, "H6": 0.04, "H7": 0.07, "H8": 0.03, "H9": 0.04, "H10": 0.1, "H11": 0.05, "H12": 0.05, "H13": 0.06, "H14": 0.07, "O1": -0.74, "O2": -1.16, "O3": -1.18}, "mean_basin_volumes_Å3": {"C": 8.9, "H": 6.2, "O": 13.5, "N": 11.0, "F": 15.4}}, "structure": {"cell": {"a": 5.372, "b": 10.62, "c": 13.044, "alpha": 110.55, "beta": 100.18, "gamma": 92.35}, "sites": [["C", "2i", -0.0123, 0.2024, 0.3336], ["C", "2i", 0.0058, 0.6501, 0.2683], ["C", "2i", 0.0065, 0.1835, 0.4325], ["C", "2i", 0.0171, 0.2735, 0.8867], ["C", "2i", 0.1009, 0.2736, 0.7919], ["C", "2i", 0.1101, 0.7612, 0.4683], ["C", "2i", 0.1571, 0.1189, 0.2747], ["C", "2i", 0.1766, 0.6486, 0.0814], ["C", "2i", 0.1955, 0.5683, 0.2331], ["C", "2i", 0.2237, 0.5323, 0.4111], ["C", "2i", 0.2681, 0.0538, 0.3409], ["C", "2i", 0.2801, 0.5687, 0.1384], ["C", "2i", 0.3049, 0.7525, 0.9625], ["C", "2i", 0.3058, 0.4858, 0.2994], ["C", "2i", 0.3322, 0.6779, 0.4857], ["C", "2i", 0.4619, 0.9578, 0.3289], ["H", "2i", 0.1001, 0.2131, 0.9325], ["H", "2i", 0.1298, 0.7306, 0.6934], ["H", "2i", 0.165, 0.844, 0.4426], ["H", "2i", 0.1948, 0.1086, 0.1938], ["H", "2i", 0.2499, 0.2134, 0.7634], ["H", "2i", 0.2378, 0.3787, 0.2533], ["H", "2i", 0.2533, 0.4606, 0.4535], ["H", "2i", 0.3881, 0.6892, 0.5732], ["H", "2i", 0.3772, 0.8528, 0.3014], ["H", "2i", 0.4313, 0.5098, 0.11], ["H", "2i", 0.4029, 0.0206, 0.5924], ["H", "2i", 0.4333, 0.0334, 0.7329], ["H", "2i", 0.4985, 0.7094, 0.4597], ["H", "2i", 0.5132, 0.4959, 0.3117], ["O", "2i", 0.0497, 0.462, 0.6112], ["O", "2i", 0.1755, 0.0912, 0.4371], ["O", "2i", 0.2776, 0.6411, 0.9873], ["N", "2i", 0.0771, 0.3374, 0.6298], ["F", "2i", 0.0826, 0.7865, 0.9191], ["F", "2i", 0.4179, 0.862, 0.0513], ["F", "2i", 0.4492, 0.7279, 0.8858]], "relaxed_in": "r²SCAN+rVV10", "starting_structure": "a measured one from the Crystallography Open Database"}, "ground_state": {"method": "r²SCAN+rVV10", "program": "our DFT code", "energy_above_hull_meV_per_atom": 324, "magnetic_order": "none"}, "notes_on_the_results": {"notes": ["The basins leave out 4% of the cell, where the density is under 0.001 electrons per bohr³.", "The remaining notes are on the crystal's structure and ground state.", "Its volume ends 5% smaller than in the measured structure from which it began. The calculation leaves out thermal and zero-point expansion."]}, "run_times": {"this_property": ["Our DFT code, r²SCAN+rVV10 single point with Bader charges (74 atoms, 63 k-points): 96 s on 16 vCPUs (Intel Xeon)."]}}